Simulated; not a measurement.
{"formula": "Sr2CeCu2Se5", "space_group": "C2/m", "property": "electric field gradients and quadrupole couplings", "method": {"name": "r²SCAN", "program": "dft", "known_error": "In our tests on 74 crystals, 83 quadrupole couplings of various elements lay typically 10% from the measured ones, and within 25% four times in five, though small ones can be far off."}, "notes": ["The gradients are for atoms at rest. Vzz is the tensor's principal value of largest size. A coupling is the size of eQVzz/h, for the isotope's tabulated quadrupole moment Q (Stone, IAEA, INDC(NDS)-0833, 2021). A site's number counts its element's sites in the structure's order.", "Spin–orbit coupling is left out, which can move the gradients at and beside Ce. In our tests it moved some heavy elements' by next to nothing, and Bi's in Bi₂Se₃ by over half.", "The remaining notes are on the crystal's structure and ground state.", "r²SCAN leaves the 4f electron of trivalent Ce at the Fermi level, which can make an insulator a metal. A partly filled 4f shell has several states in r²SCAN, and a calculation can end in one that is up to 0.1 eV per atom above the lowest.", "r²SCAN puts Cu's and Ag's filled d levels too high, so such a compound's gap is typically 0.6 to 1.1 eV too narrow, and can close."], "caution": "The crystal's structure or ground state is in some doubt; see the notes after the results.", "values": {"sites": {"Sr": {"Vzz_1e21_V_per_m2": 3.87, "asymmetry": 0.26, "isotope": "87Sr", "quadrupole_coupling_size_MHz": 28.5, "highest_NQR_line_MHz": 4.73}, "Ce": {"Vzz_1e21_V_per_m2": null}, "Cu": {"Vzz_1e21_V_per_m2": 1.34, "asymmetry": 0.24, "Vzz_axis": "towards a neighbouring Se", "isotope": "63Cu", "quadrupole_coupling_size_MHz": 7.13, "highest_NQR_line_MHz": 3.6}, "Se1": {"Vzz_1e21_V_per_m2": 15.4, "asymmetry": 0.21}, "Se2": {"Vzz_1e21_V_per_m2": 9.96, "asymmetry": 0.75}, "Se3": {"Vzz_1e21_V_per_m2": 8.34, "asymmetry": 0.06}}}, "structure": {"cell": {"a": 13.608, "b": 4.159, "c": 9.675, "beta": 115.54}, "sites": [["Sr", "4i", 0.1707, 0, 0.6946], ["Ce", "2a", 0, 0, 0], ["Cu", "4i", 0.4431, 0, 0.7078], ["Se", "2d", 0, 0.5, 0.5], ["Se", "4i", 0.1574, 0, 0.3119], ["Se", "4i", 0.3805, 0, 0.0714]], "relaxed_in": "r²SCAN", "starting_structure": "a guess, made by putting other elements into another crystal's structure, and relaxing or resizing it with learned potentials"}, "ground_state": {"method": "r²SCAN", "program": "dft", "energy_above_hull_meV_per_atom": 0, "magnetic_order": "none"}, "notes_on_the_results": {"notes": ["In 10²¹ V/m², Vzz comes out as −8.75 (asymmetry 0.78) at Ce. That isn't given as a value, since the f shell may be partly filled, and this calculation can't be relied on for which of its orbitals are filled.", "By Löwdin's projections, Cu's d orbitals hold 9.76 electrons, and dxy + dx²−y² − (dxz + dyz)/2 − dz² is +0.03, with z along the axis of Vzz. These counts move charge from anions to cations, so they compare only between sites with like neighbours, and to about 0.03 electron. A positive imbalance makes Vzz more positive, but uneven p orbitals, which aren't counted, often outweigh it.", "The remaining notes are on the crystal's structure and ground state.", "Its Ce comes out tetravalent, with no moment, which is doubtful in a compound without N, O, F or Cl: in our tests Ce was trivalent in all 30 such compounds that had a gap and a measured structure, though most of their formulas ask for that. So the real crystal, if it exists, may have moments on Ce, and then a narrower gap or none, whatever the method's usual error."]}, "run_times": {"this_property": ["r²SCAN single point with electric field gradients (10 atoms, 144 k-points): 59 s on 4 vCPUs (Intel Xeon).", "r²SCAN single point (10 atoms, 144 k-points): 74 s on 4 vCPUs (Intel Xeon).", "Together these used 8.9 vCPU-minutes."]}}